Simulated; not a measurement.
{"formula": "Ca4As3", "space_group": "Pbam", "property": "spin–orbit splittings at the band edges", "method": {"name": "r²SCAN with spin–orbit coupling", "program": "our DFT code", "known_error": "In our tests on 11 semiconductors with no atom heavier than tellurium, r²SCAN's split-off energies were typically 5% under the measured ones (in Carrier and Wei, arXiv:cond-mat/0403409), while its gaps are usually too narrow, and its spin splittings have had only one test against measurement (Sakano et al., arXiv:1205.3005)."}, "notes": ["The bands, and so the gap, were made self-consistent with spin–orbit coupling, with no atom moved.", "The crystal has an inversion, which with time reversal keeps every level twofold, so no band's spins are split.", "Coordinates of k are in the reciprocal axes of the conventional cell."], "caution": "The crystal's structure or ground state is in some doubt; see the notes after the results.", "structure": {"cell": {"a": 11.48, "b": 12.018, "c": 10.346}, "sites": [["Ca", "4e", 0, 0, 0.1852], ["Ca", "4g", 0.1014, 0.2929, 0], ["Ca", "4g", 0.2261, 0.5766, 0], ["Ca", "4h", 0.1247, 0.1365, 0.5], ["Ca", "8i", 0.0938, 0.7357, 0.2725], ["Ca", "8i", 0.1762, 0.4338, 0.3235], ["As", "4f", 0, 0.5, 0.1218], ["As", "4g", 0.1394, 0.8571, 0], ["As", "4h", 0.0388, 0.5975, 0.5], ["As", "4h", 0.1354, 0.8864, 0.5], ["As", "8i", 0.1631, 0.1763, 0.2335]], "relaxed_in": "r²SCAN+rVV10", "starting_structure": "a measured one from the Crystallography Open Database"}, "values": {"r²SCAN_gap_without_the_coupling_eV": 0.77, "r²SCAN_gap_with_the_coupling_eV": 0.76, "valence_top_at": "Γ", "conduction_bottom_at": "zone-boundary point k = (0, 0, 0.5)", "valence_spin_splitting_meV": 0, "valence_spin_splitting_coefficient_α_eV_Å": 0, "conduction_spin_splitting_meV": 0, "conduction_spin_splitting_coefficient_α_eV_Å": 0}, "ground_state": {"method": "r²SCAN+rVV10", "program": "our DFT code", "energy_above_hull_meV_per_atom": 0, "magnetic_order": "none"}, "notes_on_the_results": {"notes": ["Without the coupling, neither edge is a threefold level that lies clear of the other bands, so no split-off energy is given.", "The remaining notes are on the crystal's structure and ground state.", "An estimate puts this formula's other structure higher. It rests on a stored DFT result in ABINIT's r²SCAN, shifted by a fit to the scale of our DFT code's r²SCAN+rVV10. Only the shift depends on a structure that a learned potential relaxed.", "At its size, the gap in r²SCAN+rVV10 is typically 20 to 40% too narrow, by our tests, and can be under half the real one."]}, "run_times": {"this_property": ["Our DFT code, r²SCAN single point (56 atoms, 8 k-points): 45 s on 4 vCPUs (AMD EPYC).", "Our DFT code, r²SCAN single point (56 atoms, 36 k-points): 40 s on 16 vCPUs (AMD EPYC).", "Our DFT code, r²SCAN single point with band energies, 2 runs (56 atoms, 3×3×3 k-mesh): 30 s (bands at 8 k-points) and 70 s (bands at 42 k-points) on 16 vCPUs (AMD EPYC).", "Our DFT code, r²SCAN+SOC single point with band energies (56 atoms, 3×3×3 k-mesh, with a search for the band edges over many further k-points): 4.4 min on 16 vCPUs (AMD EPYC).", "Together these used 1.9 vCPU-hours."]}}